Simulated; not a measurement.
{"formula": "Na2PtO3", "space_group": "Fddd", "property": "Seebeck coefficient against doping and temperature", "of": {"carriers": "electrons"}, "method": {"name": "Boltzmann equation at a constant relaxation time, on HSE06's bands with spin–orbit coupling, as our own script fitted them to its levels and r²SCAN's", "program": "The DFT code and BoltzTraP2 26.3.1", "known_error": "In our only tests with gaps over 1 eV in r²SCAN, on three oxides and TiCoSb, whose gaps reach 2.2 eV, it fell short of all 14 measured coefficients, typically by a third. Our checks add no k-points between the lines that a note describes, so a value can occasionally be off by several times what they show, above all where many bands cross near an edge, as in a supercell."}, "notes": ["Each mass is that of one parabolic band with as many electrons and the same conductivity or Seebeck coefficient.", "The values without an axis are for grains of all orientations side by side.", "While one sign of carrier conducts, the coefficient depends on how the relaxation time changes with energy, and not on its length. The second set of values has scattering in proportion to the density of states, which in doped crystals missed measurements by more, nearly always falling short, and sometimes had the wrong sign.", "The highest power factor is sought among the dopings of 10¹⁷ to 10²¹ per cm³ that give the coefficient the carriers' own sign, and leave the Fermi level within 0.5 eV of the gap.", "Doping only moves the Fermi level in the static crystal's bands, which is crude at 10²¹ per cm³. Phonon drag and polarons are left out, and whether the crystal can be so doped or so heated isn't calculated.", "The remaining notes are on the crystal's structure and ground state.", "In our tests on compounds of Rh, Ir, Pd, Pt or Au with oxygen or a halogen, the gap in r²SCAN was typically 30 to 50% narrower than HSE06's, which may itself be too wide."], "structure": {"origin_choice": 2, "cell": {"a": 6.37, "b": 8.932, "c": 18.749}, "sites": [["Na", "16g", 0.125, 0.125, 0.0455], ["Na", "16g", 0.125, 0.125, 0.3692], ["Pt", "16g", 0.125, 0.125, 0.5414], ["O", "16e", 0.4154, 0.125, 0.125], ["O", "32h", 0.1018, 0.355, 0.7144]], "relaxed_in": "r²SCAN", "starting_structure": "a measured one from the Crystallography Open Database"}, "values": {"net_doping_per_cm3": [1e+18, 1e+19, 1e+20, 1e+21], "seebeck_coefficient_microvolt_per_K": {"300 K": [-620, -423, -233, -86], "600 K": [-714, -516, -319, -136], "900 K": [-757, -558, -360, -167]}, "seebeck_coefficient_with_scattering_by_density_of_states_microvolt_per_K": {"300 K": [-557, -360, -170, -40], "600 K": [-652, -454, -258, -89], "900 K": [-705, -506, -309, -123]}, "seebeck_coefficient_by_axis_microvolt_per_K": {"a": {"300 K": [-620, -422, -232, -89], "600 K": [-721, -522, -327, -147], "900 K": [-767, -568, -371, -179]}, "b": {"300 K": [-628, -431, -241, -96], "600 K": [-724, -526, -329, -143], "900 K": [-763, -565, -367, -172]}, "c": {"300 K": [-614, -416, -225, -72], "600 K": [-698, -500, -303, -118], "900 K": [-740, -542, -344, -150]}}, "conductivity_over_relaxation_time_1e18_per_ohm_m_s": {"300 K": [0.016, 0.16, 1.6, 12], "600 K": [0.013, 0.13, 1.2, 11], "900 K": [0.01, 0.099, 0.98, 8.6]}, "conductivity_over_relaxation_time_by_axis_1e18_per_ohm_m_s": {"a": {"300 K": [0.012, 0.12, 1.2, 9.4], "600 K": [0.0097, 0.097, 0.95, 8.3], "900 K": [0.008, 0.079, 0.79, 7.1]}, "b": {"300 K": [0.017, 0.17, 1.7, 15], "600 K": [0.015, 0.15, 1.4, 13], "900 K": [0.012, 0.12, 1.2, 11]}, "c": {"300 K": [0.019, 0.19, 1.8, 13], "600 K": [0.014, 0.14, 1.3, 10], "900 K": [0.0099, 0.099, 0.97, 8.0]}}, "fermi_level_above_the_conduction_band_bottom_eV": {"300 K": [-0.12, -0.06, 0.0, 0.11], "600 K": [-0.31, -0.19, -0.07, 0.08], "900 K": [-0.52, -0.34, -0.16, 0.04]}, "conductivity_mass_in_electron_masses": {"300 K": [1.8, 1.8, 1.8, 2.3], "600 K": [2.2, 2.2, 2.3, 2.7], "900 K": [2.8, 2.8, 2.9, 3.3]}, "seebeck_mass_in_electron_masses": {"300 K": [2.7, 2.7, 2.7, 3.0], "600 K": [2.8, 2.8, 2.8, 2.7], "900 K": [2.6, 2.6, 2.5, 2.4]}, "highest_power_factor_over_relaxation_time_1e10_W_per_m_K2_s": {"300 K": 11, "600 K": 21, "900 K": 24}, "doping_at_that_power_factor_per_cm3": {"300 K": 4e+20, "600 K": 6e+20, "900 K": 8e+20}, "seebeck_coefficient_at_that_power_factor_microvolt_per_K": {"300 K": -134, "600 K": -171, "900 K": -186}, "gap_of_these_bands_eV": 3.28}, "ground_state": {"method": "r²SCAN", "program": "dft", "energy_above_hull_meV_per_atom": 0, "magnetic_order": "none"}, "notes_on_the_results": {"notes": ["The bands are r²SCAN's, corrected by a fit to HSE06's own levels at 36 k-points. Near the edges the fit misses a point that is left out of it by about 3 meV, on average.", "The bands have a gap of 3.28 eV, against a gap of 1.95 eV in r²SCAN with spin–orbit coupling.", "Within 0.3 eV of their bottom, the conduction bands have minima at a point near k = (0.61, 0, 0) (2 valleys) and at a point near k = (0, 0.86, 0) (2 valleys, 0.10 eV higher). Here k is in the reciprocal axes of the conventional cell. Valleys with a barrier of under 15 meV between them count as one. Where two bands cross, the interpolation can make the crossing look like a valley.", "The sums count the calculated bands' states within 1.2 eV of the band edges, with BoltzTraP2's limit on the Fermi function's argument (fd._FD_XMAX) set to 60. For the second set, our script finds the mean squared velocity at each energy in bins of 0.005 meV, on up to eight randomly shifted k-meshes.", "BoltzTraP2 interpolated the bands from 608 k-points that symmetry leaves distinct, and misses further points near the edges by about 1 meV. The crystal's lattice planes lie up to 9.4 Å apart, so each k-point near a band edge was put on a line of 16 across the zone, at right angles to those planes. As a check, the sums were repeated with lines of half as many, and with a Fourier series that is smoother from one line to the next, each time with other random shifts. That changes the given tables of Seebeck coefficients and conductivities by 5% or less, with a coefficient's size taken as at least 86 μV/K and at most 500."]}, "run_times": {"this_property": ["r²SCAN+SOC single point with band energies, 6 runs (24 atoms, 48 k-points): from 13 s (bands at 6 k-points) to 41 s (bands at 55 k-points) on 16 vCPUs (AMD EPYC), summing to 2.5 min.", "Gaussian-process model of a hybrid's correction to the bands, 3 runs: 1 to 2 s each on 4 vCPUs (Intel Xeon), summing to 5 s.", "HSE06+SOC single point with band energies, 4 runs (24 atoms, 15 k-points, light settings): from 54 s (bands at 6 k-points) to 2.5 min (bands at 9 k-points) on 32 vCPUs, summing to 5.4 min.", "r²SCAN+SOC single point with band energies, 7 runs (24 atoms, 48 k-points, bands at 69 k-points): 47 s to 3.4 min each on 16 vCPUs (Intel Xeon), summing to 15 min.", "BoltzTraP2, band interpolation and Boltzmann transport, 3 runs (24 atoms, 16 bands): from 15 s to 18 s (both of those: 608 irreducible k-points) on 4 vCPUs (AMD EPYC), summing to 51 s.", "BoltzTraP2, band interpolation and search for valleys (24 atoms, 16 bands, 131 irreducible k-points): 2 s on 4 vCPUs (AMD EPYC).", "Together these used 7.6 vCPU-hours."]}}